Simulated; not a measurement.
{"formula": "Ag6SF5", "space_group": "C2/m", "property": "plasma frequency and Fermi velocity", "method": {"name": "r²SCAN", "program": "The DFT code and BoltzTraP2 26.3.1", "known_error": "In our tests on 28 metals, its plasma frequencies missed the measured ones by 13% in the median and were mostly too high, most of all in the magnets Fe and FeSn, at 1.7 and 2.6 times the measured."}, "notes": ["BoltzTraP2 interpolated the bands from 884 irreducible k-points. The sums over the Fermi surface are at 300 K, without spin–orbit coupling. The plasma frequency is Drude's, unscreened. All electrons are taken to have one mean free path λ, which isn't calculated. Correlations that make electrons heavier are left out."], "values": {"plasma_frequency_eV": 1.64, "rms_fermi_velocity_1e5_m_per_s": 1.62, "resistivity_times_mean_free_path_1e-16_ohm_m2": 31.7, "lowest_plasma_frequency_eV": 0.84, "highest_plasma_frequency_eV": 1.99, "resistivity_times_mean_free_path_along_best_axis_1e-16_ohm_m2": 22.3, "resistivity_times_mean_free_path_along_worst_axis_1e-16_ohm_m2": 93.1}, "structure": {"cell": {"a": 6.249, "b": 11.392, "c": 5.399, "beta": 110.13}, "sites": [["Ag", "4i", 0.2323, 0, 0.7047], ["Ag", "8j", 0.2385, 0.164, 0.2324], ["S", "2a", 0, 0, 0], ["F", "2d", 0, 0.5, 0.5], ["F", "4g", 0, 0.3459, 0], ["F", "4h", 0, 0.2086, 0.5]], "relaxed_in": "r²SCAN", "starting_structure": "a calculated one from the Alexandria database"}, "ground_state": {"method": "r²SCAN", "program": "dft", "energy_above_hull_meV_per_atom": 17, "magnetic_order": "none"}, "notes_on_the_results": {"notes": ["The plasma frequency is 1.99 eV at 8° from [10−1], 1.85 along [101] and 0.84 along b, with a root mean square of 1.64. On their own k-mesh, these sums have 0.59 states per eV and atom at the Fermi level.", "The resistivity times λ is 22.3 × 10⁻¹⁶ Ω m² at 16° from c, 25.5 at 16° from the normal to the bc plane and 93.1 along b, with a harmonic mean of 31.7.", "The remaining notes are on the crystal's structure and ground state.", "The ground state's Fermi level lies about 0.3 eV below a gap of about 0.3 eV, with 1 hole between them for every 12 atoms."]}, "run_times": {"this_property": ["r²SCAN single point with band energies, 5 runs (12 atoms, 240 k-points): from 12 s (bands at 125 k-points) to 30 s (bands at 884 k-points) on 16 vCPUs (AMD EPYC), summing to 1.7 min.", "BoltzTraP2, band interpolation and Boltzmann transport, 3 runs (12 atoms, 3 bands): from 3 s (125 irreducible k-points) to 4 s (884 irreducible k-points) on 4 vCPUs (AMD EPYC), summing to 11 s.", "Together these used 28 vCPU-minutes."]}}